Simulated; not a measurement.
{"formula": "Cs3Pb2NpS6", "space_group": "C2/m", "property": "orbital make-up of the electronic states", "method": {"name": "r²SCAN+rVV10, with Löwdin's projections of the states", "program": "our DFT code", "known_error": "In our tests on 61 crystals, our DFT code and VASP agreed within 0.05 eV on a centre and 1 point on a share nine times in ten, but another choice of orbitals often changes a share by 10 to 60% of itself, and typically moves a centre by 0.1 eV, or by 0.3 for an early metal's d and 0.7 for a metal's p."}, "notes": ["Our DFT code projects the states on free atoms' orbitals, made orthogonal by Löwdin's method, and our own script averages over energy, so counts and shares are approximate.", "A shell's centre is the mean energy of the middle 80% of its filled states, over all its element's atoms, and its marks are the means around their 10% and 90% points. Its count includes its share of the bonds, so a formally empty shell has one too.", "Energies are from the valence-band top, and states are counted down to −12 eV, or −17 for Cs 5p, Pb 6s, Pb 6p, Np 6d and S 3p. A shell may have gaps between its marks, so its centre is a mean and needn't be a level. Weight in a distant band can pull a mark far out, and the centre too.", "In reality the 5f states of Np are much changed by spin–orbit coupling and by correlation, which are left out, so their figures are only a rough guide.", "The shares of the highest filled and the lowest empty state are means over any states that are degenerate with them. Those within 0.3 eV can differ, since a flatter band nearby can outweigh that state.", "The rest of the states lies in shells that aren't named, such as most elements' outer s, or in no orbital, as between the atoms. Most metals' empty p shells aren't projected on, so their neighbours' counts and shares take in part of that weight.", "The empty d shell of Cs isn't projected on, so the other atoms' shares take in part of that weight.", "The d shell of Np is wide enough to take in part of the neighbours' states, so its weight in the filled states can be too high.", "These states are calculated without spin–orbit coupling, which would split Cs 5p and Pb 6p.", "The remaining notes are on the crystal's structure and ground state.", "A partly filled 5f shell has several states in r²SCAN, and a calculation can end in one that is up to 0.1 eV per atom above the lowest, with another gap and another ranking of the magnetic orders.", "The ground state's moments on neptunium are the spins alone, without the orbital moments that spin–orbit coupling brings. The real moments on neptunium, and their order, may be quite different, or they may vanish.", "r²SCAN puts the filled 5f levels of neptunium too high and the empty ones too low, so the real gap may be much wider than r²SCAN's.", "With spin–orbit coupling a gap in r²SCAN+rVV10 is usually too narrow, so it needn't be nearer the real one than the gap without.", "r²SCAN+rVV10 can choose the wrong magnetic order, or give one to a crystal that really has none."], "caution": "The crystal's structure or ground state is in some doubt; see the notes after the results.", "values": {"filled_shells": {"Cs 5p": {"electrons_per_atom": 6.0, "centre_eV": -8.47, "lower_mark_eV": -9.0, "upper_mark_eV": -8.1}, "Pb 6s": {"electrons_per_atom": 1.9, "centre_eV": -6.54, "lower_mark_eV": -9.1, "upper_mark_eV": -0.8}, "Pb 6p": {"electrons_per_atom": 1.5, "centre_eV": null, "lower_mark_eV": null, "upper_mark_eV": -1.7}, "Np 6d": {"electrons_per_atom": 2.5, "centre_eV": null, "lower_mark_eV": null, "upper_mark_eV": -1.1}, "Np 5f": {"electrons_per_atom": 3.9, "centre_eV": -1.01, "lower_mark_eV": -1.9, "upper_mark_eV": -0.2}, "S 3p": {"electrons_per_atom": 4.7, "centre_eV": -1.86, "lower_mark_eV": -3.5, "upper_mark_eV": -0.8}}, "shares_within_0.3_eV_of_the_valence_band_top_percent": {"Np 5f": 47, "S 3p": 42, "Pb 6s": 6, "Pb 6p": 1, "Np 6d": 1, "the rest": 2}, "shares_within_0.3_eV_of_the_conduction_band_bottom_percent": {"Np 5f": 69, "S 3p": 25, "Pb 6p": 1, "Pb 6s": 1, "the rest": 4}, "shares_of_the_highest_filled_state_percent": {"S 3p": 48, "Np 5f": 41, "Pb 6s": 8, "Pb 6p": 1, "the rest": 2}, "shares_of_the_lowest_empty_state_percent": {"Np 5f": 62, "S 3p": 29, "the rest": 9}}, "structure": {"cell": {"a": 7.356, "b": 12.686, "c": 8.228, "beta": 107.07}, "sites": [["Cs", "2a", 0, 0, 0], ["Cs", "4g", 0, 0.3205, 0], ["Pb", "4h", 0, 0.1647, 0.5], ["Np", "2d", 0, 0.5, 0.5], ["S", "4i", 0.2661, 0, 0.6927], ["S", "8j", 0.2106, 0.3496, 0.6846]], "relaxed_in": "r²SCAN+rVV10", "starting_structure": "a calculated one from the Alexandria database"}, "ground_state": {"method": "r²SCAN+rVV10", "program": "our DFT code", "energy_above_hull_meV_per_atom": 10, "magnetic_order": "antiferromagnetic"}, "notes_on_the_results": {"notes": ["Part of Pb 6p lies far down, among the s bands, which pull its lower mark down to −11.7 eV, and can pull its centre too, which comes out at −3.73 eV, so neither is given as a value.", "Part of Np 6d lies far down, among the s bands, which pull its lower mark down to −11.9 eV, and can pull its centre too, which comes out at −4.34 eV, so neither is given as a value.", "The highest energy at which Cs 5p holds most of the states is −8.11 eV, and the next band begins 0.50 eV above that.", "The remaining notes are on the crystal's structure and ground state.", "In its magnetic order, a distortion shifts atoms by up to 0.01 Å, which is averaged out in the structure that is given."]}, "run_times": {"this_property": ["Our DFT code, r²SCAN+rVV10 single point with density of states (24 atoms, 60 k-points, 280-point k-mesh for the density of states, spin-polarised): 14 min on 16 vCPUs (Intel Xeon)."]}}